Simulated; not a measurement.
{"series": "Co(acac)3* → Co(acac)2* + acac* (acac is acetylacetonate, C5H7O2), on the clean faces of conductors", "what_changes": "the face", "about": "These values are gathered from the members' own records, and the series may have further members that aren't given here. A pair of members is compared in the methods that have both. The methods disagree on it if two put it in opposite orders, each by more than any stated margin, and it's otherwise too close to tell if one is within that margin. Signs are counted likewise. A percentage is null where the mean size is within the margin. Agreement between methods doesn't show that they're right.", "quantities": [{"quantity": "the reaction's energy, in eV", "methods_and_checks": ["Plane-wave PAW DFT. rev-vdW-DF2 made the structures and vibrations, from starts that learned potentials proposed, and r²SCAN+rVV10, optB88-vdW and RPBE are single points on those structures. optB88-vdW is close kin to rev-vdW-DF2, so their agreement shows little, and RPBE has no dispersion, so it binds large fragments too weakly. A star marks what is adsorbed. Each fragment is alone in its cell on a clean face, where a film that grows is crowded and rough. Energies are electronic, with no zero-point energy unless they say so. Against 9 binding energies of H, O and small molecules on Ru, Rh and Ir, derived from measurements, the mean absolute error was 0.33 eV (29% of the mean size) in rev-vdW-DF2, 0.49 (43%) in r²SCAN+rVV10, 0.33 (29%) in optB88-vdW and 0.29 (25%) in RPBE. In rev-vdW-DF2, all of them were too strong. RPBE's error is mostly that of NH₃ and two alkanes, which it binds too weakly or not at all. In rev-vdW-DF2, 7 differences between them of over 0.2 eV (0.61 on average) were 25% off, and 100% had the right sign. So rev-vdW-DF2 missed our pass mark (0.2 eV and 25%, with differences under 50% off and 85% right in sign). Trends between faces are barely tested. No measured case had a halogen, a precursor or a large ligand, or was on Mo or a compound. In all 26 whole reactions that were checked against tabulated enthalpies (of metal halides, carbonyls and RuO₄), all four methods put the way from the gaseous precursor to the film too far uphill, by a mean 1.6 to 1.9 eV a molecule (47% to 57% of the mean size). Their spread doesn't show this error, and how it's shared among the steps is unknown."], "members": [{"member": "Co(0001)", "note": "Co(acac)3* changes the cell's moment by +0.1 μB in rev-vdW-DF2, but by +2.8 in r²SCAN+rVV10, so their magnetic states may differ. Co(acac)2* changes the cell's moment by -1.5 μB in rev-vdW-DF2, but by +0.7 in r²SCAN+rVV10, so their magnetic states may differ.", "rev-vdW-DF2": -0.54, "r²SCAN+rVV10": -0.17, "optB88-vdW": -0.4, "RPBE": -0.06}, {"member": "CoAl(110)", "note": "Co(acac)3* is taken as it lands from the gas, with no full bond from its Co to the slab. A form with one may be much lower, and may be the one in which it lands on another face. Co(acac)2* has a moment, but r²SCAN+rVV10 would make the whole slab a magnet. So that method ran without spin, and its energy includes rev-vdW-DF2's change with spin, of -0.01 eV. Co(acac)2* had the program's warning on its electronic state: unconfirmed state.", "rev-vdW-DF2": -2.08, "r²SCAN+rVV10": -2.05, "optB88-vdW": -1.8, "RPBE": -1.2}, {"member": "CoSi(100)", "note": "Co(acac)3* is taken as it lands from the gas, with no full bond from its Co to the slab. A form with one may be much lower, and may be the one in which it lands on another face.", "rev-vdW-DF2": -1.73, "r²SCAN+rVV10": -1.53, "optB88-vdW": -1.61, "RPBE": -1.17}, {"member": "CoSi₂(110)", "note": "Co(acac)3* is taken as it lands from the gas, with no full bond from its Co to the slab. A form with one may be much lower, and may be the one in which it lands on another face.", "rev-vdW-DF2": -2.16, "r²SCAN+rVV10": -2.03, "optB88-vdW": -2.11, "RPBE": -1.95}, {"member": "CoSi₂(111)", "note": "Co(acac)3* is taken as it lands from the gas, with no full bond from its Co to the slab. A form with one may be much lower, and may be the one in which it lands on another face.", "rev-vdW-DF2": -1.29, "r²SCAN+rVV10": -1.4, "optB88-vdW": -1.15, "RPBE": -0.68}], "agreement": {"margin": 0.05, "all methods but RPBE": {"on_each_member's_sign": {"agree": 5, "disagree": 0}, "on_each_pair's_order": {"agree": 9, "disagree": 0, "too_close_to_tell": 1}}, "all methods": {"on_each_member's_sign": {"agree": 5, "disagree": 0}, "on_each_pair's_order": {"agree": 8, "disagree": 0, "too_close_to_tell": 2}}, "r²SCAN+rVV10 against rev-vdW-DF2": {"on_each_member's_sign": {"agree": 5, "disagree": 0}, "on_each_pair's_order": {"agree": 9, "disagree": 0, "too_close_to_tell": 1}, "mean_difference": 0.124, "mean_absolute_difference_as_percent_of_the_mean_size": 10.8, "mean_absolute_difference_in_changes_between_members_as_percent_of_their_mean_size": 28.0}, "optB88-vdW against rev-vdW-DF2": {"on_each_member's_sign": {"agree": 5, "disagree": 0}, "on_each_pair's_order": {"agree": 10, "disagree": 0}, "mean_difference": 0.146, "mean_absolute_difference_as_percent_of_the_mean_size": 9.4, "mean_absolute_difference_in_changes_between_members_as_percent_of_their_mean_size": 11.9}, "RPBE against rev-vdW-DF2": {"on_each_member's_sign": {"agree": 5, "disagree": 0}, "on_each_pair's_order": {"agree": 9, "disagree": 0, "too_close_to_tell": 1}, "mean_difference": 0.548, "mean_absolute_difference_as_percent_of_the_mean_size": 35.1, "mean_absolute_difference_in_changes_between_members_as_percent_of_their_mean_size": 36.5}}}, {"quantity": "the barrier, as the rise from the reactants to the highest of them, the top and the products, in eV", "methods_and_checks": ["Plane-wave PAW DFT. rev-vdW-DF2 made the structures and vibrations, from starts that learned potentials proposed, and r²SCAN+rVV10, optB88-vdW and RPBE are single points on those structures. optB88-vdW is close kin to rev-vdW-DF2, so their agreement shows little, and RPBE has no dispersion, so it binds large fragments too weakly. A star marks what is adsorbed. Each fragment is alone in its cell on a clean face, where a film that grows is crowded and rough. Energies are electronic, with no zero-point energy unless they say so. Against 15 barriers of small molecules on Ru, Rh, Ir and NiAl, derived from measurements (three are those of functionals that match molecular beams, one of them RPBE), the mean absolute error was 0.41 eV (46% of the mean size) in rev-vdW-DF2, 0.50 (55%) in r²SCAN+rVV10, 0.35 (39%) in optB88-vdW and 0.16 (18%) in RPBE. On average rev-vdW-DF2 put the 7 from the gas 0.56 eV (77%) too low, the 5 splittings on the surface 0.29 eV (31%) too low and the 3 recombinations 0.28 eV (22%) too high. In rev-vdW-DF2, 29 differences between them of over 0.2 eV (0.87 on average) were 58% off, and 86% had the right sign. So rev-vdW-DF2 missed our pass mark (0.2 eV and 25%, with differences under 50% off and 85% right in sign). RPBE met it. Trends between faces are barely tested. No measured case had a halogen, a precursor or a large ligand, or was on Mo or a silicide. In all 26 whole reactions that were checked against tabulated enthalpies (of metal halides, carbonyls and RuO₄), all four methods put the way from the gaseous precursor to the film too far uphill, by a mean 1.6 to 1.9 eV a molecule (47% to 57% of the mean size). Their spread doesn't show this error, and how it's shared among the steps is unknown."], "members": [{"member": "Co(0001)", "note": "On the lowest proposed path DFT found no saddle, and its products relaxed straight back to the reactants. The path may rise further, so the barrier is a lower bound for it. Co(acac)3* changes the cell's moment by +0.1 μB in rev-vdW-DF2, but by +2.8 in r²SCAN+rVV10, so their magnetic states may differ. Co(acac)2* changes the cell's moment by -1.5 μB in rev-vdW-DF2, but by +0.7 in r²SCAN+rVV10, so their magnetic states may differ. The top changes the cell's moment by -0.1 μB in rev-vdW-DF2, but by +2.9 in r²SCAN+rVV10, so their magnetic states may differ. On PET-MAD the molecule broke as it landed in 40 of 112 tries, so it probably also has a faster way to split than this one.", "rev-vdW-DF2": 0.28, "r²SCAN+rVV10": 0.4, "optB88-vdW": 0.27, "RPBE": 0.15}, {"member": "CoAl(110)", "note": "Co(acac)3* is taken as it lands from the gas, with no full bond from its Co to the slab. A form with one may be much lower, and may be the one in which it lands on another face. Co(acac)2* has a moment, but r²SCAN+rVV10 would make the whole slab a magnet. So that method ran without spin, and its energy includes rev-vdW-DF2's change with spin, of -0.01 eV. Co(acac)2* had the program's warning on its electronic state: unconfirmed state. The top has a moment, but r²SCAN+rVV10 would make the whole slab a magnet. So that method ran without spin, and its energy includes rev-vdW-DF2's change with spin, of -0.30 eV. ", "rev-vdW-DF2": 0.36, "optB88-vdW": 0.32, "RPBE": 0.06}, {"member": "CoSi(100)", "note": "On the lowest proposed path DFT found no saddle, and its products relaxed straight back to the reactants. The path may rise further, so the barrier is a lower bound for it. Co(acac)3* is taken as it lands from the gas, with no full bond from its Co to the slab. A form with one may be much lower, and may be the one in which it lands on another face. The top has a moment, but r²SCAN+rVV10 would make the whole slab a magnet. So that method ran without spin, and its energy includes rev-vdW-DF2's change with spin, of -0.31 eV. ", "rev-vdW-DF2": 0.87, "optB88-vdW": 0.84, "RPBE": 0.48}, {"member": "CoSi₂(110)", "note": "Co(acac)3* is taken as it lands from the gas, with no full bond from its Co to the slab. A form with one may be much lower, and may be the one in which it lands on another face.", "rev-vdW-DF2": 0.74, "r²SCAN+rVV10": 0.64, "RPBE": 0.45}, {"member": "CoSi₂(111)", "note": "The reactants are still whole on both sides of this saddle, so it only changes how they're bound. Co(acac)3* is taken as it lands from the gas, with no full bond from its Co to the slab. A form with one may be much lower, and may be the one in which it lands on another face.", "rev-vdW-DF2": 0.71, "r²SCAN+rVV10": 1.0, "optB88-vdW": 0.58, "RPBE": 0.05}]}]}